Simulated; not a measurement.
{"material": "amorphous SiO₂/largely crystalline HfO₂ with an oxide layer of 50% Mg and 50% U", "family": "dipole layers between amorphous silica and largely crystalline hafnia", "design": {"dopant": "U", "codopant": "Mg", "share": 50}, "added_cations_1e14_per_cm2": {"Mg": 3.63, "U": 3.63}, "method": "Learned potentials made this structure. NEP89 quenched the two films, and PET-MAD relaxed them, and then, with every mass set to 25 u, melted the middle of the stack at 5000 K, held it at 3200 K for 4.5 ps, cooled it to 1400 K in 9 ps and then to 100 K, and relaxed it. r²SCAN at 500 eV (PAW, Γ point, dipole correction) then relaxed it for up to 12 steps, towards 0.12 eV/Å. Atoms tagged 0 stayed where the potentials put them, and those tagged 2 moved as one body. The undoped stacks' and crystalline oxides' values were calculated beforehand in the DFT code, with the same PAW files. A threshold shift is the vacuum step of a blank, which is the same stack with a layer of HfO₂, less this stack's.", "check_against_measurements": "This method missed its check: for six elements, differences between mean shifts were 0.32 V off, where 0.25 was allowed and predicting no change gives 0.44. That supports a large change's direction, and not its size. The other quantities are unchecked. No measured shift was compared for U.", "limits": "There is no silicon channel, gate metal or fixed charge, and the layer was put at the interface by hand. The potentials have no explicit long-range electrostatics. PET-MAD's energies favour large dipoles more than r²SCAN's do, so it probably exaggerates differences between layers. The slab's free faces can set its gap. The melt's height is fixed by an assumed volume for each oxide, which the added thickness mostly repeats.", "note": "This is one small glass. Its step scatters from glass to glass by 0.6 to 1.2 V, depending on the layer, so only the mean of many is a prediction. A state's shares are as the DFT code divides it among the atoms, and another division would give other shares.", "zero_of_the_shifts": "The blank only adds HfO₂ to HfO₂, which should shift nothing, yet its vacuum step lies 0.26 ± 0.05 V from that of the stack with no layer, for an unknown cause. So the zero of these shifts is unsure by about that much, and those from the blank were mostly more negative than the measured ones.", "threshold_shift_of_all_cells_V": {"mean": -0.366, "standard_error": 0.068, "cells": 126, "mean_from_the_stack_with_no_layer": -0.092}, "r2SCAN": {"vacuum_step_hafnia_less_silica_eV": -1.662, "slab_gap_eV": 1.642, "highest_filled_state_shares": {"O": 0.92, "Si": 0.02, "Hf": 0.0, "U": 0.03, "Mg": 0.02}, "lowest_empty_state_shares": {"O": 0.09, "Si": 0.0, "Hf": 0.0, "U": 0.9, "Mg": 0.0}, "threshold_shift_V": 0.323, "largest_force_left_eV_per_angstrom": 0.419, "dopants": {"Mg": {"effective_coordination_number": 4.38, "oxygen_bond_angstrom": 2.033, "share_of_its_oxygens_on_Si": 0.4, "share_of_its_oxygens_on_Hf": 0.4}, "U": {"effective_coordination_number": 4.41, "oxygen_bond_angstrom": 2.007, "share_of_its_oxygens_on_Si": 0.12, "share_of_its_oxygens_on_Hf": 0.53}}, "Si_O_Si_bridges": 43, "oxygens_on_one_Si": 10, "O_O_bonds": 0}, "structure_from_the_learned_potentials": {"cell_angstrom": [10.5, 10.5, 30.0], "elements": "O Si O O O O Si O O O Si O O O Si O O Si O Si O Si O O O Si O Si Si O Si Si O O O O Si O O O O O Si O O O O O Si Si Si Si O O O O O O O O Si O O Si Si Si O O Si O Si O Hf O O O Hf Hf Hf O O O Hf Hf O O O Hf Hf O O Hf O O O O Hf O O Hf Hf Hf O O O O O O Hf O Hf O O O O O Hf O Hf Hf O Hf O Hf O O O O O O Hf O Hf O O O O O Hf Hf O O O O U O O U O O O Mg U O O O O Mg O O O U O O O Mg Mg O", "tags": "101011110110010110111010100010111101110000100001001010100100000101101100222222211122122112121111122112221122211121212121212121212211221212111211111111111111111111111111", "positions_angstrom": [[7.558, 4.688, 16.556], [9.276, 6.598, 9.178], [1.413, 10.389, 10.698], [2.996, 5.014, 5.461], [9.571, 1.29, 10.284], [6.968, 7.594, 14.154], [9.1, 5.403, 11.855], [10.281, 0.41, 12.632], [1.563, 6.036, 7.192], [8.784, 6.473, 10.689], [0.352, 0.976, 11.246], [9.256, 2.443, 7.746], [2.486, 1.594, 9.186], [8.128, 0.732, 13.962], [8.118, 1.306, 7.635], [7.988, 10.199, 11.477], [0.873, 2.414, 16.756], [5.619, 5.34, 8.732], [3.842, 0.586, 11.588], [2.905, 0.37, 10.253], [7.745, 4.518, 11.832], [3.418, 9.474, 7.716], [7.041, 3.101, 13.847], [8.483, 7.932, 8.66], [4.844, 8.721, 12.356], [4.455, 5.193, 6.164], [5.246, 6.572, 5.802], [1.819, 4.564, 6.529], [7.951, 2.129, 14.769], [4.248, 5.209, 7.822], [4.233, 10.079, 12.876], [1.114, 3.762, 10.605], [10.322, 10.361, 15.388], [10.5, 4.69, 11.4], [0.328, 7.123, 9.125], [3.634, 5.592, 12.622], [8.832, 10.24, 12.894], [2.685, 4.23, 10.645], [0.644, 3.569, 9.033], [4.739, 2.2, 7.878], [10.146, 8.079, 6.751], [4.772, 8.794, 7.14], [8.6, 7.404, 14.17], [6.522, 4.073, 8.213], [7.016, 1.912, 6.601], [3.622, 9.763, 9.318], [6.17, 6.789, 8.26], [7.172, 2.078, 11.438], [5.922, 2.996, 7.122], [5.887, 7.631, 6.887], [7.976, 1.046, 10.53], [8.675, 8.676, 7.234], [0.319, 4.927, 16.353], [8.685, 10.321, 7.283], [1.112, 2.376, 11.432], [0.257, 4.085, 6.426], [2.465, 3.141, 7.05], [9.161, 6.137, 13.306], [2.119, 8.528, 7.569], [7.323, 1.287, 9.05], [10.026, 3.853, 7.879], [3.101, 0.407, 6.982], [5.366, 3.873, 5.862], [4.084, 4.691, 11.368], [0.922, 7.451, 7.631], [6.718, 3.353, 12.28], [5.129, 3.575, 12.009], [9.201, 5.213, 8.28], [0.42, 3.441, 15.571], [5.099, 5.381, 10.262], [3.167, 1.871, 7.73], [7.318, 8.254, 6.397], [9.644, 2.337, 23.009], [8.289, 9.341, 24.47], [3.038, 5.837, 24.479], [8.289, 5.836, 24.471], [9.657, 5.836, 23.002], [6.988, 4.084, 24.108], [9.657, 9.338, 23.0], [9.656, 5.828, 20.93], [9.184, 0.751, 18.271], [6.318, 0.614, 19.947], [1.742, 7.586, 24.109], [6.994, 7.587, 24.1], [4.498, 6.09, 20.793], [8.23, 0.601, 22.519], [5.839, 2.339, 24.537], [4.945, 9.969, 19.12], [9.876, 7.591, 19.967], [2.981, 4.079, 22.528], [9.468, 4.132, 18.453], [1.734, 0.589, 24.116], [0.239, 6.764, 18.28], [3.821, 9.325, 20.849], [6.611, 4.597, 20.264], [9.337, 9.491, 20.806], [5.612, 2.874, 19.343], [0.587, 2.337, 24.539], [5.51, 4.085, 22.724], [2.48, 1.719, 17.686], [2.387, 3.633, 20.532], [4.405, 5.837, 23.007], [0.261, 4.084, 22.726], [5.849, 5.842, 24.529], [9.354, 2.855, 15.285], [4.199, 2.664, 20.792], [2.993, 7.589, 22.525], [5.508, 0.591, 22.724], [4.392, 2.338, 23.016], [3.01, 0.31, 19.094], [2.02, 10.49, 20.736], [7.554, 2.559, 19.138], [5.85, 9.336, 24.53], [9.007, 8.686, 18.38], [5.52, 7.589, 22.713], [1.243, 8.62, 20.324], [6.987, 0.59, 24.108], [1.45, 1.914, 20.416], [4.404, 9.339, 23.008], [9.102, 5.762, 17.253], [3.03, 2.34, 24.497], [2.931, 7.258, 20.336], [8.231, 4.078, 22.52], [8.55, 4.2, 20.23], [0.597, 5.84, 24.533], [5.503, 5.574, 14.407], [3.038, 9.34, 24.481], [9.313, 2.359, 20.923], [0.261, 0.591, 22.725], [2.98, 0.601, 22.53], [6.012, 6.314, 19.201], [4.64, 1.861, 17.89], [1.736, 4.084, 24.115], [8.281, 2.339, 24.488], [3.157, 7.086, 18.402], [0.271, 7.588, 22.716], [9.111, 8.764, 13.455], [8.244, 7.589, 22.515], [8.365, 0.75, 20.163], [1.964, 5.594, 17.745], [1.412, 8.084, 15.694], [0.597, 9.334, 24.532], [1.351, 10.209, 17.38], [5.164, 4.572, 18.241], [9.673, 9.618, 16.915], [4.243, 7.984, 15.028], [9.078, 7.322, 15.739], [5.876, 8.688, 15.66], [4.766, 9.747, 17.073], [4.553, 3.296, 15.354], [3.188, 5.393, 16.174], [4.865, 7.03, 13.19], [2.304, 9.671, 15.557], [5.108, 0.086, 14.221], [3.062, 0.988, 15.856], [2.521, 3.679, 18.496], [5.92, 6.817, 17.08], [3.062, 4.498, 14.321], [8.078, 6.396, 19.001], [7.47, 9.518, 16.272], [2.723, 9.827, 13.583], [5.416, 4.926, 16.178], [7.146, 1.854, 16.138], [1.388, 3.587, 14.344], [5.815, 8.27, 19.416], [5.136, 1.465, 15.841], [8.578, 2.593, 17.435], [1.829, 5.563, 20.162]]}, "structure_after_r2SCAN": {"cell_angstrom": [10.5, 10.5, 30.0], "elements": "O Si O O O O Si O O O Si O O O Si O O Si O Si O Si O O O Si O Si Si O Si Si O O O O Si O O O O O Si O O O O O Si Si Si Si O O O O O O O O Si O O Si Si Si O O Si O Si O Hf O O O Hf Hf Hf O O O Hf Hf O O O Hf Hf O O Hf O O O O Hf O O Hf Hf Hf O O O O O O Hf O Hf O O O O O Hf O Hf Hf O Hf O Hf O O O O O O Hf O Hf O O O O O Hf Hf O O O O U O O U O O O Mg U O O O O Mg O O O U O O O Mg Mg O", "tags": "101011110110010110111010100010111101110000100001001010100100000101101100222222211122122112121111122112221122211121212121212121212211221212111211111111111111111111111111", "positions_angstrom": [[7.395, 4.547, 16.199], [9.276, 6.598, 9.178], [1.248, 10.382, 10.554], [2.996, 5.014, 5.461], [9.477, 1.469, 10.402], [6.845, 7.654, 13.894], [9.014, 5.25, 11.763], [10.247, 0.384, 12.63], [1.563, 6.036, 7.192], [8.717, 6.382, 10.656], [0.29, 0.994, 11.246], [9.256, 2.443, 7.746], [2.486, 1.594, 9.186], [8.001, 0.519, 13.873], [8.118, 1.306, 7.635], [8.063, 10.077, 11.344], [0.642, 2.299, 16.647], [5.619, 5.34, 8.732], [3.561, 0.528, 11.648], [2.787, 0.328, 10.215], [7.749, 4.246, 11.636], [3.418, 9.474, 7.716], [6.92, 2.976, 13.721], [8.483, 7.932, 8.66], [4.512, 8.639, 12.269], [4.455, 5.193, 6.164], [5.246, 6.572, 5.802], [1.819, 4.564, 6.529], [7.73, 1.93, 14.641], [4.248, 5.209, 7.822], [3.911, 9.962, 12.87], [1.096, 3.722, 10.584], [10.316, 9.906, 15.307], [10.475, 4.63, 11.391], [0.328, 7.123, 9.125], [3.509, 5.459, 12.54], [8.832, 10.116, 12.797], [2.658, 4.195, 10.524], [0.644, 3.569, 9.033], [4.739, 2.2, 7.878], [10.146, 8.079, 6.751], [4.772, 8.794, 7.14], [8.452, 7.316, 13.98], [6.522, 4.073, 8.213], [7.016, 1.912, 6.601], [3.622, 9.763, 9.318], [6.17, 6.789, 8.26], [6.907, 1.807, 11.442], [5.922, 2.996, 7.122], [5.887, 7.631, 6.887], [7.923, 0.991, 10.522], [8.675, 8.676, 7.234], [0.086, 4.802, 16.076], [8.685, 10.321, 7.283], [1.151, 2.342, 11.429], [0.257, 4.085, 6.426], [2.465, 3.141, 7.05], [8.948, 5.964, 13.223], [2.119, 8.528, 7.569], [7.323, 1.287, 9.05], [10.026, 3.853, 7.879], [3.101, 0.407, 6.982], [5.366, 3.873, 5.862], [4.032, 4.636, 11.265], [0.922, 7.451, 7.631], [6.618, 3.2, 12.151], [5.053, 3.494, 11.852], [9.201, 5.213, 8.28], [0.187, 3.255, 15.406], [5.076, 5.417, 10.258], [3.167, 1.871, 7.73], [7.318, 8.254, 6.397], [9.264, 2.28, 22.722], [7.909, 9.283, 24.182], [2.659, 5.779, 24.192], [7.909, 5.779, 24.184], [9.277, 5.778, 22.715], [6.608, 4.027, 23.821], [9.277, 9.281, 22.714], [9.246, 5.775, 20.661], [8.951, 0.56, 18.074], [5.993, 0.54, 19.632], [1.362, 7.529, 23.822], [6.614, 7.53, 23.814], [4.009, 5.838, 20.49], [7.851, 0.543, 22.232], [5.459, 2.282, 24.25], [4.672, 9.796, 18.913], [9.694, 7.524, 19.784], [2.601, 4.022, 22.241], [9.242, 3.987, 18.222], [1.354, 0.531, 23.829], [-0.088, 6.805, 17.982], [3.482, 9.301, 20.586], [6.223, 4.466, 20.024], [9.043, 9.421, 20.571], [5.347, 2.789, 19.092], [0.207, 2.28, 24.252], [5.13, 4.027, 22.437], [2.239, 1.958, 17.727], [2.139, 3.894, 20.204], [4.025, 5.78, 22.72], [-0.119, 4.027, 22.439], [5.469, 5.785, 24.242], [9.145, 2.616, 15.184], [3.875, 2.656, 20.469], [2.613, 7.532, 22.238], [5.129, 0.534, 22.438], [4.012, 2.281, 22.729], [2.745, 0.177, 18.697], [1.752, 10.508, 20.361], [7.293, 2.46, 18.885], [5.47, 9.278, 24.244], [8.52, 8.494, 18.306], [5.14, 7.531, 22.426], [0.966, 8.645, 20.112], [6.608, 0.532, 23.821], [1.37, 2.024, 19.762], [4.024, 9.281, 22.722], [8.854, 5.586, 17.048], [2.65, 2.282, 24.21], [2.594, 7.233, 20.097], [7.852, 4.021, 22.233], [8.201, 4.142, 19.951], [0.218, 5.783, 24.246], [5.614, 5.489, 14.109], [2.658, 9.283, 24.194], [9.048, 2.275, 20.64], [-0.119, 0.534, 22.438], [2.6, 0.543, 22.243], [5.691, 6.165, 18.902], [4.293, 1.959, 17.589], [1.356, 4.027, 23.828], [7.901, 2.282, 24.201], [2.918, 7.074, 18.146], [-0.109, 7.53, 22.429], [9.117, 8.606, 13.272], [7.864, 7.532, 22.228], [8.065, 0.661, 19.928], [1.771, 5.859, 17.035], [1.491, 7.569, 15.699], [0.217, 9.277, 24.245], [0.886, 9.452, 17.442], [4.999, 4.456, 17.851], [9.414, 9.286, 16.83], [4.109, 7.836, 14.855], [8.854, 7.22, 15.57], [5.711, 8.598, 15.457], [4.559, 9.608, 16.889], [4.335, 3.181, 14.979], [3.09, 5.35, 15.701], [4.705, 6.929, 13.007], [2.118, 9.368, 15.679], [4.842, -0.03, 14.171], [2.625, 0.71, 15.962], [2.268, 4.038, 18.183], [5.733, 6.735, 16.797], [2.837, 4.224, 14.032], [7.708, 6.083, 18.707], [7.27, 9.441, 16.121], [2.456, 9.668, 13.686], [5.311, 4.785, 15.819], [6.862, 1.714, 15.977], [1.168, 3.335, 14.188], [5.492, 8.093, 19.288], [4.8, 1.373, 15.669], [8.406, 2.383, 17.25], [1.308, 5.732, 20.228]]}, "run_times": ["melt and quench of 2 cells with the learned potential PET-MAD, 64 runs (168 atoms): 2,465 to 4,937 s each on 4 vCPUs (AMD EPYC, Intel Xeon).", "r²SCAN relaxation, 128 runs (168 atoms): 427 to 2,432 s each on 16 vCPUs (AMD EPYC, Intel Xeon).", "HSE06 single point, 4 runs (168 atoms): 837 to 1,033 s each on 16 vCPUs (AMD EPYC)."]}